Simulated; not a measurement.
{"material": "Rh(001) on Pt-ended PtCoO₂(0001) (delafossite structure)", "family": "metal films on metallic oxides", "design": {"metal": "Rh(001)", "substrate": "PtCoO2(0001):Pt"}, "interface": "Rh(001) on Pt-ended PtCoO₂(0001) (delafossite structure)", "metal_structure": "fcc", "model": "A clean film on a clean face, at 0 K. It is strained to a common cell with at least six of its atoms to a layer, and never to a smaller one or a multiple of that, even where the two lattices match, so it usually meets the face at many different sites. The work of adhesion is the work to part them, or twice the metal's surface energy if that is less. The contact angle follows from it by the Young–Dupré equation.", "method": "r²SCAN+rVV10 with PAW at 450 eV, in the DFT code. The learned potential PET-MAD searched for the face's reconstruction and the film's placing, and DFT relaxed the lowest that it found, with the ceramic's lower half held and the film's outer layers rigid. There is no dipole correction. Each material's crystal and surface energy, and an insulator's band edges, were calculated once beforehand, and aren't among this design's timed runs.", "check_against_measurements": {"summary": "No measurement of wetting was found for these crystals, so the values are unchecked. On insulating oxides and halides, the same method's changes were 0.73 J/m² off, against 0.84 for predicting none.", "properties": {}}, "warnings": ["This face's ending names its highest atoms, or an ionic crystal's highest cation, which needn't make up its whole outer plane."], "caution": "Some of these results are doubtful; see the notes after them.", "work_of_adhesion_J_per_m2": 5.58, "work_to_part_J_per_m2": 5.58, "work_to_part_before_sides_relax_J_per_m2": 5.68, "work_to_part_by_PET_MAD_J_per_m2": 4.74, "given_back_as_sides_relax_J_per_m2": {"film": 0.04, "ceramic": 0.05}, "contact_angle_degrees": 35, "metal_surface_energy_J_per_m2": 3.08, "ceramic_surface_energy_mean_of_both_faces_J_per_m2": 2.87, "first_layer_above_highest_ceramic_atom_angstrom": 2.18, "first_layer_to_nearest_ceramic_atom": {"Rh–Pt": {"least_angstrom": 2.46, "mean_angstrom": 2.55, "film_atoms": 11, "film_atoms_near_the_least": 11, "near_means_within_angstrom": 0.35}, "Rh–O": {"least_angstrom": 4.51, "mean_angstrom": 4.53, "film_atoms": 11, "film_atoms_near_the_least": 11, "near_means_within_angstrom": 0.35}, "Rh–Co": {"least_angstrom": 5.26, "mean_angstrom": 5.45, "film_atoms": 11, "film_atoms_near_the_least": 10, "near_means_within_angstrom": 0.35}}, "in_the_top_angstrom_of_a_cell_of_the_bare_face": "1 Pt", "area_angstrom2": 82.1, "film_principal_strains": [0.0495, -0.0084], "angle_as_laid_between_film_shortest_in_plane_bond_and_face_shortest_repeat_degrees": 13.9, "k_mesh": [3, 3, 1], "crystals": ["PtCoO₂ is indexed in R-3m, with a = 2.811 Å, c = 17.763 Å, as DFT relaxed it. It started from the Materials Project's entry mp-19210, which PET-MAD relaxed first."], "structure_relaxed_by_PET_MAD": {"cell_angstrom": [[-4.217, 7.304, 0.0], [-7.028, -7.304, 0.0], [0.0, 0.0, 28.812]], "elements": ["Pt", "Pt", "Pt", "Pt", "Pt", "Pt", "Pt", "Pt", "Pt", "Pt", "Pt", "Pt", "O", "O", "O", "O", "O", "O", "O", "O", "O", "O", "O", "O", "Co", "Co", "Co", "Co", "Co", "Co", "Co", "Co", "Co", "Co", "Co", "Co", "O", "O", "O", "O", "O", "O", "O", "O", "O", "O", "O", "O", "Pt", "Pt", "Pt", "Pt", "Pt", "Pt", "Pt", "Pt", "Pt", "Pt", "Pt", "Pt", "O", "O", "O", "O", "O", "O", "O", "O", "O", "O", "O", "O", "Co", "Co", "Co", "Co", "Co", "Co", "Co", "Co", "Co", "Co", "Co", "Co", "O", "O", "O", "O", "O", "O", "O", "O", "O", "O", "O", "O", "Rh", "Rh", "Rh", "Rh", "Rh", "Rh", "Rh", "Rh", "Rh", "Rh", "Rh", "Rh", "Rh", "Rh", "Rh", "Rh", "Rh", "Rh", "Rh", "Rh", "Rh", "Rh", "Rh", "Rh", "Rh", "Rh", "Rh", "Rh", "Rh", "Rh", "Rh", "Rh", "Rh", "Rh", "Rh", "Rh", "Rh", "Rh", "Rh", "Rh", "Rh", "Rh", "Rh", "Rh"], "positions_angstrom": [[-7.035, -0.784, 15.547], [-5.633, 1.64, 15.382], [-4.2, 4.059, 15.382], [-5.596, -3.173, 15.427], [-4.201, -0.795, 15.421], [-2.856, 1.634, 15.383], [-8.404, -3.31, 15.436], [-8.455, 1.714, 15.433], [-6.979, 4.068, 15.385], [-1.413, -0.815, 15.415], [-7.048, -5.733, 15.42], [-9.826, -0.815, 15.531], [-7.028, -0.788, 13.342], [-5.613, 1.647, 13.29], [-4.223, 4.047, 13.289], [-5.631, -3.228, 13.315], [-4.215, -0.79, 13.304], [-2.8, 1.62, 13.289], [-8.439, -3.26, 13.32], [-8.422, 1.65, 13.32], [-7.035, 4.074, 13.29], [-1.4, -0.823, 13.301], [-7.012, -5.686, 13.311], [-9.829, -0.826, 13.339], [-8.432, 0.007, 12.374], [-7.028, 2.448, 12.341], [-5.622, 4.87, 12.337], [-7.034, -2.422, 12.368], [-5.627, 0.012, 12.354], [-4.21, 2.436, 12.33], [-9.835, -2.436, 12.358], [-5.619, -4.859, 12.356], [-4.224, -2.421, 12.348], [-2.805, 0.001, 12.341], [-8.423, -4.871, 12.346], [-11.232, -0.005, 12.358], [-8.434, -1.612, 11.396], [-7.033, 0.819, 11.387], [-5.62, 3.249, 11.373], [-7.022, -4.046, 11.388], [-5.635, -1.611, 11.389], [-4.214, 0.809, 11.377], [-2.797, 3.249, 11.378], [-9.832, 0.817, 11.392], [-4.221, -4.044, 11.383], [-2.814, -1.621, 11.378], [-1.391, 0.808, 11.381], [-4.207, 5.681, 11.384], [-8.434, -1.623, 9.377], [-7.028, 0.812, 9.377], [-5.623, 3.246, 9.377], [-7.028, -4.058, 9.377], [-5.623, -1.623, 9.377], [-4.217, 0.812, 9.377], [-2.811, 3.246, 9.377], [-9.84, 0.812, 9.377], [-4.217, -4.058, 9.377], [-2.811, -1.623, 9.377], [-1.406, 0.812, 9.377], [-4.217, 5.681, 9.377], [-8.431, -1.626, 7.394], [-7.025, 0.808, 7.394], [-5.619, 3.243, 7.394], [-7.025, -4.061, 7.394], [-5.619, -1.626, 7.394], [-4.214, 0.808, 7.394], [-2.808, 3.243, 7.394], [-9.836, 0.808, 7.394], [-4.214, -4.061, 7.394], [-2.808, -1.626, 7.394], [-1.402, 0.808, 7.394], [-4.214, 5.678, 7.394], [-7.024, -0.816, 6.388], [-5.619, 1.619, 6.388], [-4.213, 4.054, 6.388], [-5.619, -3.25, 6.388], [-4.213, -0.816, 6.388], [-2.807, 1.619, 6.388], [-8.43, -3.25, 6.388], [-8.43, 1.619, 6.388], [-7.024, 4.054, 6.388], [-1.402, -0.816, 6.388], [-7.024, -5.685, 6.388], [-9.836, -0.816, 6.388], [-8.43, -0.004, 5.5], [-7.024, 2.431, 5.5], [-5.619, 4.865, 5.5], [-7.024, -2.439, 5.5], [-5.619, -0.004, 5.5], [-4.213, 2.431, 5.5], [-9.836, -2.439, 5.5], [-5.619, -4.874, 5.5], [-4.213, -2.439, 5.5], [-2.807, -0.004, 5.5], [-8.43, -4.874, 5.5], [-11.241, -0.004, 5.5], [-14.035, -0.807, 17.656], [-9.668, 5.793, 17.632], [-9.154, 3.122, 17.683], [-11.888, 2.572, 17.685], [-14.532, 1.852, 17.807], [-17.214, 1.191, 17.789], [-12.38, 5.191, 17.696], [-15.076, 4.5, 17.788], [-13.538, -3.466, 17.808], [-12.878, 7.798, 17.685], [-11.375, -0.1, 17.623], [-12.441, -1.78, 19.543], [-15.144, -2.466, 19.539], [-7.591, 2.164, 19.559], [-10.266, 1.519, 19.522], [-12.929, 0.855, 19.539], [-15.633, 0.169, 19.545], [-10.779, 4.174, 19.527], [-13.454, 3.529, 19.558], [-16.145, 2.846, 19.567], [-11.288, 6.81, 19.556], [-13.976, 6.19, 19.553], [-14.036, -0.806, 21.418], [-9.691, 5.834, 21.418], [-9.18, 3.178, 21.418], [-11.864, 2.514, 21.418], [-14.547, 1.85, 21.418], [-17.231, 1.186, 21.418], [-12.375, 5.17, 21.418], [-15.058, 4.506, 21.418], [-13.525, -3.462, 21.418], [-12.886, 7.826, 21.418], [-11.353, -0.142, 21.418], [-12.439, -1.802, 23.312], [-15.122, -2.466, 23.312], [-7.583, 2.182, 23.312], [-10.266, 1.518, 23.312], [-12.95, 0.854, 23.312], [-15.634, 0.19, 23.312], [-10.778, 4.174, 23.312], [-13.461, 3.51, 23.312], [-16.145, 2.846, 23.312], [-11.289, 6.83, 23.312], [-13.972, 6.166, 23.312]]}, "structure_relaxed_by_DFT": {"cell_angstrom": [[-4.217, 7.304, 0.0], [-7.028, -7.304, 0.0], [0.0, 0.0, 28.812]], "elements": ["Pt", "Pt", "Pt", "Pt", "Pt", "Pt", "Pt", "Pt", "Pt", "Pt", "Pt", "Pt", "O", "O", "O", "O", "O", "O", "O", "O", "O", "O", "O", "O", "Co", "Co", "Co", "Co", "Co", "Co", "Co", "Co", "Co", "Co", "Co", "Co", "O", "O", "O", "O", "O", "O", "O", "O", "O", "O", "O", "O", "Pt", "Pt", "Pt", "Pt", "Pt", "Pt", "Pt", "Pt", "Pt", "Pt", "Pt", "Pt", "O", "O", "O", "O", "O", "O", "O", "O", "O", "O", "O", "O", "Co", "Co", "Co", "Co", "Co", "Co", "Co", "Co", "Co", "Co", "Co", "Co", "O", "O", "O", "O", "O", "O", "O", "O", "O", "O", "O", "O", "Rh", "Rh", "Rh", "Rh", "Rh", "Rh", "Rh", "Rh", "Rh", "Rh", "Rh", "Rh", "Rh", "Rh", "Rh", "Rh", "Rh", "Rh", "Rh", "Rh", "Rh", "Rh", "Rh", "Rh", "Rh", "Rh", "Rh", "Rh", "Rh", "Rh", "Rh", "Rh", "Rh", "Rh", "Rh", "Rh", "Rh", "Rh", "Rh", "Rh", "Rh", "Rh", "Rh", "Rh"], "positions_angstrom": [[-7.024, -0.793, 15.504], [-5.623, 1.64, 15.368], [-4.207, 4.036, 15.369], [-5.589, -3.168, 15.422], [-4.188, -0.802, 15.42], [-2.844, 1.624, 15.376], [-8.382, -3.343, 15.43], [-8.471, 1.708, 15.427], [-6.982, 4.051, 15.375], [-1.414, -0.824, 15.422], [-7.043, -5.771, 15.423], [-9.81, -0.848, 15.516], [-7.034, -0.796, 13.355], [-5.617, 1.639, 13.281], [-4.223, 4.043, 13.282], [-5.629, -3.233, 13.318], [-4.219, -0.801, 13.309], [-2.804, 1.617, 13.281], [-8.438, -3.261, 13.323], [-8.428, 1.646, 13.322], [-7.035, 4.065, 13.282], [-1.408, -0.829, 13.309], [-7.017, -5.686, 13.317], [-9.833, -0.828, 13.354], [-8.436, 0.002, 12.376], [-7.032, 2.44, 12.338], [-5.623, 4.867, 12.336], [-7.034, -2.428, 12.37], [-5.629, 0.005, 12.356], [-4.213, 2.432, 12.327], [-9.836, -2.437, 12.36], [-5.623, -4.866, 12.357], [-4.224, -2.428, 12.347], [-2.808, -0.002, 12.341], [-8.428, -4.874, 12.346], [-11.237, -0.007, 12.362], [-8.434, -1.615, 11.394], [-7.038, 0.808, 11.384], [-5.625, 3.246, 11.367], [-7.025, -4.048, 11.384], [-5.637, -1.617, 11.387], [-4.219, 0.802, 11.372], [-2.8, 3.249, 11.373], [-9.836, 0.81, 11.39], [-4.226, -4.052, 11.377], [-2.816, -1.624, 11.374], [-1.394, 0.804, 11.378], [-4.208, 5.682, 11.382], [-8.434, -1.623, 9.377], [-7.028, 0.812, 9.377], [-5.623, 3.246, 9.377], [-7.028, -4.058, 9.377], [-5.623, -1.623, 9.377], [-4.217, 0.812, 9.377], [-2.811, 3.246, 9.377], [-9.84, 0.812, 9.377], [-4.217, -4.058, 9.377], [-2.811, -1.623, 9.377], [-1.406, 0.812, 9.377], [-4.217, 5.681, 9.377], [-8.431, -1.626, 7.394], [-7.025, 0.808, 7.394], [-5.619, 3.243, 7.394], [-7.025, -4.061, 7.394], [-5.619, -1.626, 7.394], [-4.214, 0.808, 7.394], [-2.808, 3.243, 7.394], [-9.836, 0.808, 7.394], [-4.214, -4.061, 7.394], [-2.808, -1.626, 7.394], [-1.402, 0.808, 7.394], [-4.214, 5.678, 7.394], [-7.024, -0.816, 6.388], [-5.619, 1.619, 6.388], [-4.213, 4.054, 6.388], [-5.619, -3.25, 6.388], [-4.213, -0.816, 6.388], [-2.807, 1.619, 6.388], [-8.43, -3.25, 6.388], [-8.43, 1.619, 6.388], [-7.024, 4.054, 6.388], [-1.402, -0.816, 6.388], [-7.024, -5.685, 6.388], [-9.836, -0.816, 6.388], [-8.43, -0.004, 5.5], [-7.024, 2.431, 5.5], [-5.619, 4.865, 5.5], [-7.024, -2.439, 5.5], [-5.619, -0.004, 5.5], [-4.213, 2.431, 5.5], [-9.836, -2.439, 5.5], [-5.619, -4.874, 5.5], [-4.213, -2.439, 5.5], [-2.807, -0.004, 5.5], [-8.43, -4.874, 5.5], [-11.241, -0.004, 5.5], [-14.045, -0.805, 17.663], [-9.712, 5.815, 17.62], [-9.166, 3.121, 17.678], [-11.893, 2.571, 17.673], [-14.528, 1.85, 17.789], [-17.212, 1.198, 17.764], [-12.416, 5.199, 17.676], [-15.089, 4.496, 17.761], [-13.557, -3.462, 17.788], [-12.858, 7.803, 17.681], [-11.351, -0.123, 17.622], [-12.447, -1.782, 19.515], [-15.157, -2.466, 19.516], [-7.604, 2.161, 19.526], [-10.275, 1.511, 19.493], [-12.927, 0.854, 19.517], [-15.637, 0.169, 19.514], [-10.78, 4.18, 19.49], [-13.451, 3.531, 19.525], [-16.149, 2.846, 19.532], [-11.293, 6.807, 19.516], [-13.981, 6.188, 19.519], [-14.041, -0.806, 21.381], [-9.696, 5.834, 21.381], [-9.185, 3.178, 21.381], [-11.869, 2.514, 21.381], [-14.552, 1.85, 21.381], [-17.236, 1.186, 21.381], [-12.38, 5.17, 21.381], [-15.063, 4.506, 21.381], [-13.53, -3.462, 21.381], [-12.891, 7.826, 21.381], [-11.358, -0.142, 21.381], [-12.444, -1.802, 23.275], [-15.127, -2.466, 23.275], [-7.588, 2.182, 23.275], [-10.271, 1.518, 23.275], [-12.955, 0.854, 23.275], [-15.638, 0.19, 23.275], [-10.782, 4.174, 23.275], [-13.466, 3.51, 23.275], [-16.15, 2.846, 23.275], [-11.294, 6.83, 23.275], [-13.977, 6.166, 23.275]]}, "notes_on_the_results": {"known_limit": "There is no Hubbard U, and no spin unless the metal is a magnet, so the oxide's metal ions at the cut face may be poorly described. "}, "run_times": ["search of a film's placings with PET-MAD (140 atoms): 100 s on 16 vCPUs (AMD EPYC).", "r²SCAN+rVV10 relaxation of a slab, 5 runs (44 to 140 atoms): 33 to 596 s each on 16 vCPUs (AMD EPYC, Intel Xeon)."]}